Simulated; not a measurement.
{"formula": "Ni5Ir", "space_group": "Cmmm", "property": "electric field gradients and quadrupole couplings", "method": {"name": "r²SCAN", "program": "our DFT code", "known_error": "These runs use our DFT code's usual PAW data, as the ground state did."}, "notes": ["The gradients are for atoms at rest. Vzz is the tensor's principal value of largest size. A coupling is the size of eQVzz/h, for the isotope's tabulated quadrupole moment Q (Stone, IAEA, INDC(NDS)-0833, 2021). A site's number counts its element's sites in the structure's order.", "Spin–orbit coupling is left out, which can move the gradients at and beside Ir. In our tests it moved some heavy elements' by next to nothing, and Bi's in Bi₂Se₃ by over half.", "The gradients are those of the magnetic state, whose order, uneven filling of the orbitals or slight distortion can give a site a gradient or an asymmetry that the structure's symmetry forbids. Where it makes a site's atoms differ, the largest is given. An NQR line leaves out the hyperfine field of that order, which would split it.", "The remaining notes are on the crystal's structure and ground state.", "The magnetic orders were compared without spin–orbit coupling, which is strong on Ir, and can change which is lowest.", "r²SCAN can give a metal moments that are too large, or that the real one lacks, and can choose the wrong order."], "caution": "Some of these results are doubtful; see the notes after them.", "values": {"sites": {"Ni1": {"Vzz_1e21_V_per_m2": 1.31, "asymmetry": 0.4, "isotope": "61Ni", "quadrupole_coupling_size_MHz": 5.14, "highest_NQR_line_MHz": 2.64}, "Ni2": {"Vzz_1e21_V_per_m2": 1.96, "asymmetry": 0.88, "isotope": "61Ni", "quadrupole_coupling_size_MHz": 7.67, "highest_NQR_line_MHz": 4.3}, "Ni3": {"Vzz_1e21_V_per_m2": 2.38, "asymmetry": 0.3, "isotope": "61Ni", "quadrupole_coupling_size_MHz": 9.33, "highest_NQR_line_MHz": 4.74}, "Ir": {"Vzz_1e21_V_per_m2": -2.41, "asymmetry": 0.54, "Vzz_axis": "along b", "isotope": "191Ir", "quadrupole_coupling_size_MHz": 47.5, "highest_NQR_line_MHz": 24.9}}}, "structure": {"cell": {"a": 3.575, "b": 10.652, "c": 3.554}, "sites": [["Ni", "2a", 0, 0, 0], ["Ni", "4i", 0, 0.3295, 0], ["Ni", "4j", 0, 0.1679, 0.5], ["Ir", "2c", 0.5, 0, 0.5]], "relaxed_in": "r²SCAN", "starting_structure": "a calculated one from the Alexandria database"}, "ground_state": {"method": "r²SCAN", "program": "our DFT code", "energy_above_hull_meV_per_atom": 23, "magnetic_order": "ferromagnetic"}, "notes_on_the_results": {"notes": ["By Löwdin's projections in our DFT code, Ir's d orbitals hold 8.13 electrons, and dxy + dx²−y² − (dxz + dyz)/2 − dz² is −0.01, with z along the axis of Vzz. These counts move charge from anions to cations, so they compare only between sites with like neighbours, and to about 0.03 electron. A positive imbalance makes Vzz more positive, but uneven p orbitals, which aren't counted, often outweigh it.", "The gradient at Ir is less sure than the known error says.", "The gradient at Ni1, Ni2 and Ni3 is less sure than the known error says. In our repeats of gradients over 0.3 × 10²¹ V/m² that passed our other checks, our DFT code's and VASP's sizes differed by over a quarter at 17 of 48 sites of Ni, against 4% of the sites of most other elements.", "At Ni1, Ni2 and Ni3, a coarser mesh of k-points may change the gradient by up to a quarter, or by 0.04 × 10²¹ V/m² where it is small.", "Where the asymmetry is near 1, Vzz's sign and axis say little.", "The remaining notes are on the crystal's structure and ground state.", "Another structure of this formula, one from Alexandria in space group C2/m, lies 9 meV per atom below the crystal."]}, "run_times": {"this_property": ["Our DFT code, r²SCAN single point with electric field gradients (6 atoms, 5,760 k-points, spin-polarised): 2.2 min on 16 vCPUs (Intel Xeon).", "Our DFT code, r²SCAN single point with electric field gradients on a coarser k-mesh as a check, 3 runs (6 atoms, 2,700 k-points, spin-polarised): 2.0 to 4.7 min each on 4 vCPUs (Intel Xeon), summing to 9.8 min.", "Our DFT code, r²SCAN search for the lowest filling of the orbitals with electric field gradients on a coarser k-mesh as a check (6 atoms, 2,700 k-points, spin-polarised): 3.7 min on 4 vCPUs (Intel Xeon).", "Our DFT code, r²SCAN single point (6 atoms, 1,344 k-points, spin-polarised): 90 s on 4 vCPUs (AMD EPYC).", "Together these used 95 vCPU-minutes."]}}